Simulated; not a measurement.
{"formula": "Ag2GeTe2Se", "space_group": "Cmc2_1", "property": "electronic permittivity and Born charges", "method": {"name": "HSE06 perturbation theory, with the ions held, on the structure from r²SCAN+rVV10", "program": "dft", "known_error": "In our tests of HSE06 on 19 crystals without moments, the electronic permittivity was typically 2% from the measured one, and at worst 35% too low."}, "notes": ["The structure's stability wasn't tested in HSE06.", "The values leave out spin–orbit coupling.", "The remaining notes are on the crystal's structure and ground state.", "r²SCAN+rVV10 puts Cu's and Ag's filled d levels too high, so such a compound's gap is typically 0.6 to 1.1 eV too narrow, and can close."], "caution": "Some of these results are doubtful; see the notes after them.", "values": {"electronic_permittivity": null, "refractive_index": null, "principal_refractive_indices": null, "birefringence": null, "reflectance_below_the_gap": null, "electronic_polarisability_Å3_per_formula_unit": null, "electronic_permittivity_tensor": null, "born_charges_e": null}, "structure": {"cell": {"a": 13.163, "b": 7.478, "c": 7.023}, "sites": [["Ag", "8b", 0.1513, 0.165, 0], ["Ge", "4a", 0, 0.3503, 0.4902], ["Te", "8b", 0.1616, 0.1884, 0.3897], ["Se", "4a", 0, 0.3504, 0.851]], "relaxed_in": "r²SCAN+rVV10", "starting_structure": "a calculated one from the Alexandria database"}, "ground_state": {"method": "r²SCAN+rVV10", "program": "dft", "energy_above_hull_meV_per_atom": 44, "magnetic_order": "none"}, "notes_on_the_results": {"notes": ["The numbers that follow are only as calculated, and are too unsure to count as results. The response to a field didn't converge with the k-points of our usual mesh, and no finer one was run. The DFT code puts the error of ε∞ at 3.1.", "Electronic permittivity ε∞, with the ions held: 9.86 along a, 9.47 along b and 10.61 along c, with a mean of 9.98. Well below the gap and above the vibrations, the mean gives a refractive index of 3.159, and the birefringence is 0.181.", "Born charges in e, as means over directions: Ag +1.07 (principal values +0.90, +1.10 and +1.21), Ge +2.85 (principal values +2.55, +2.64 and +3.36), Te −1.41 (principal values −1.93, −1.21 and −1.09), Se −2.18 (principal values −4.08, −1.33 and −1.12).", "Where the gap without exact exchange is narrow or closed, as it is here, HSE06's electronic permittivity can be far off."]}, "run_times": {"this_property": ["HSE06 single point (12 atoms, 3×3×3 k-mesh): 36 s on 16 vCPUs (AMD EPYC).", "HSE06 DFPT permittivity and Born charges with their ground state (12 atoms, 3×3×3 k-mesh, 6×6×6 k-mesh for the field's response in a reduced basis, 2×2×2 k-mesh for the exact exchange in that response): 41 min on 32 vCPUs (Intel Xeon).", "Together these used 22 vCPU-hours."]}}